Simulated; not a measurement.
{"formula": "YNi3Al9", "space_group": "R32", "property": "Bader charges", "method": {"name": "r²SCAN, with Bader's analysis of an all-electron density by linearised augmented plane waves (LAPW), on the structure that was relaxed by PAW", "program": "The DFT code, after a first analysis in the DFT code", "known_error": "LAPW is used since a first analysis by PAW showed a very flat density between the atoms. There a small change of the density can create, remove or multiply the electrons outside the atoms, and the DFT code warns that even a small error or strain can change an atom's charge by over 1 e. We give no figure for LAPW's own error, and these values are for one functional, one volume and one k-mesh, and for its default basis. A larger basis can still change or remove a faint maximum."}, "notes": ["Sites are numbered by element in the order of the structure's list, and are given only where an element's atoms differ by 0.05 e or more.", "A Bader charge is not an oxidation state: in a salt it's usually smaller, and in an alloy it also counts how the atoms share the space.", "Our own script averages the atoms' charges, and gives any maximum of the density on a bond between two like atoms of a non-metal or metalloid to those atoms.", "Electrons between the atoms, as in an electride, count as an atom's unless the density has a maximum there."], "values": {"mean_charges_e": {"Y": 1.51, "Ni": -3.99, "Al": 1.23}, "charges_of_unlike_sites_e": {"Al1": 1.18, "Al2": 1.13, "Al3": 1.09, "Al4": 1.42, "Al5": 1.1, "Al6": 1.28}, "mean_basin_volumes_Å3": {"Y": 15.2, "Ni": 30.4, "Al": 10.8}, "electrons_outside_the_atoms_per_formula_unit": 0.57}, "structure": {"cell": {"a": 7.246, "c": 27.262}, "sites": [["Y", "6c", 0, 0, 0.1669], ["Ni", "18f", 0, 0.3397, 0.582], ["Al", "6c", 0, 0, 0.0519], ["Al", "6c", 0, 0, 0.2818], ["Al", "6c", 0, 0, 0.3869], ["Al", "9d", 0.3341, 0, 0], ["Al", "9e", 0.208, 0, 0.5], ["Al", "18f", 0, 0.6708, 0.432]], "relaxed_in": "r²SCAN", "starting_structure": "a calculated one from the Open Quantum Materials Database"}, "ground_state": {"method": "r²SCAN", "program": "dft", "energy_above_hull_meV_per_atom": 0, "magnetic_order": "none"}, "notes_on_the_results": {"notes": ["The density has maxima away from the nuclei, whose 0.57 electrons per formula unit belong to no atom.", "The cell's one such maximum is faint: on the way to a nearby nucleus the density falls by only 0.96%. The charges of a formula unit's atoms add up to the electrons outside the atoms, and so depend on it too.", "Without the faint maxima, the charge of one of Al's sites would be about 0.38 e lower, by a rough estimate that shares each maximum equally among its nearest atoms.", "No other run in this record confirms LAPW's figures."]}, "run_times": {"this_property": ["r²SCAN single point with Bader charges (26 atoms, 245 k-points): 39 s on 16 vCPUs (AMD EPYC).", "r²SCAN all-electron LAPW single point with Bader charges (26 atoms, 245 k-points): 5.7 min on 4 vCPUs (Intel Xeon).", "Together these used 33 vCPU-minutes."]}}